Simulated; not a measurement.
{"step": "SiH2Br* → SiHBr* + H*", "face": "HfSi(210)", "about": "Part of a network of reactions for the thermal atomic layer deposition of HfSi on itself. The slab was cut from the crystal at rev-vdW-DF2's lattice (a = 6.878, b = 3.778, c = 5.234 Å), and is 6.0 Å thick, with its lowest 42% of atoms held and Si outermost. In rev-vdW-DF2 it had the lowest surface energy of 39 endings of 9 low-index faces that aren't polar, each in its smallest cell, at chemical potentials midway between those of the film's equilibria with its two neighbouring solids. In rev-vdW-DF2's tests of this slab with Cl, CO and an adatom, a finer k-mesh than the energies' moved an energy of adsorption by up to 0.004 eV (0.2%), a wider cell (where the site was the same) by 0.009 eV (0.5%), and more held layers by 0.07 eV (4.1%), where the percentages are of those energies' mean size.", "method": "Plane-wave PAW DFT in our DFT code. rev-vdW-DF2 made the structures and vibrations, from starts that learned potentials proposed, and r²SCAN+rVV10, optB88-vdW and RPBE are single points on those structures. optB88-vdW is close kin to rev-vdW-DF2, so their agreement shows little, and RPBE has no dispersion, so it binds large fragments too weakly. A star marks what is adsorbed. Each fragment is alone in its cell on a clean face, where a film that grows is crowded and rough. Energies are electronic, with no zero-point energy unless they say so. The slab is Hf24Si24, with its lowest 20 atoms held, in a cell of 1.07 nm² by 22.5 Å, with a dipole correction. Its k-mesh is 2×2 shifted for structures and 3×3 for energies, which are extrapolated from a Gaussian smearing of 0.2 eV. Each energy had a search for lower electronic states. rev-vdW-DF2's also tested for a magnet, and the other methods have spin only where it found one. Wavenumbers are with the slab held still, so by the reduced mass the stretch of a bond to one of its atoms is too low, by up to about half where that atom is much the lighter. Reactants and products are each at their lowest found, and apart, from runs that aren't among those timed here. Atoms count as bonded within 1.22 times the sum of their covalent radii plus 0.1 Å, and hollows of different stacking aren't told apart.", "search": "The learned potential PET-MAD began 18 scans and 40 guesses with the bonds half made, and refined the lowest, which it also tried at 24 other places. Another learned potential climbed from 32 copies of the lowest tops. DFT tried 1 of the lowest paths, and a lower one may exist. Moves between sites and conformers are taken to be faster than the step. One calculator jumped between all these structures, which is the likely cause of any warning on its trajectory's energy.", "known_errors": ["Against 15 barriers of small molecules on Ru, Rh, Ir and NiAl, derived from measurements (three are those of functionals that match molecular beams, one of them RPBE), the mean absolute error was 0.41 eV (46% of the mean size) in rev-vdW-DF2, 0.50 (55%) in r²SCAN+rVV10, 0.35 (39%) in optB88-vdW and 0.16 (18%) in RPBE. On average rev-vdW-DF2 put the 7 from the gas 0.56 eV (77%) too low, the 5 splittings on the surface 0.29 eV (31%) too low and the 3 recombinations 0.28 eV (22%) too high. In rev-vdW-DF2, 29 differences between them of over 0.2 eV (0.87 on average) were 58% off, and 86% had the right sign. So rev-vdW-DF2 missed our pass mark (0.2 eV and 25%, with differences under 50% off and 85% right in sign). RPBE met it. Trends between faces are barely tested. No measured case had a halogen, a precursor or a large ligand, or was on Mo or a silicide.", "A random 162 steps were searched again on PET-MAD alone, about three times as hard and from another seed. In rev-vdW-DF2 its top was over 0.1 eV lower (about 14% of a typical barrier) in 24, and that much higher in 11. Only 10 of the lower ones were converged saddles that lead to the products, and those were at most 0.5 eV lower.", "As a test of the program alone, VASP made r²SCAN+rVV10 single points on the same structures for 1099 steps of smaller fragments without spin. Its barriers differed from our DFT code's by a mean 0.004 eV (0.6% of their mean size), and by at most 0.03."], "outcome": "The top is a saddle that was converged on DFT's forces, with a negative curvature along its mode. DFT relaxations from its two sides gave the structures before and after it. Those could stop at 0.05 eV/Å, so either may be a shelf and no true minimum.", "top_above_the_reactants_eV": {"rev-vdW-DF2": 0.37, "r²SCAN+rVV10": 0.36, "optB88-vdW": 0.44, "RPBE": 0.37, "range": "0.08 eV, 21% of their mean size (0.08 eV without RPBE)"}, "reaction_energy_eV": {"rev-vdW-DF2": 0.05, "r²SCAN+rVV10": 0.1, "optB88-vdW": 0.13, "RPBE": 0.19, "range": "0.14 eV, 119% of their mean size (0.08 eV without RPBE)", "signs": "agree"}, "rates": {"about": "By transition-state theory, at kT/h over the highest in free energy of the top and the two sides, with no tunnelling, diffusion or count of equivalent paths. Where two fragments meet, a constant is per site, and is to be multiplied by both coverages. The adsorbate's atoms vibrate harmonically on a rigid slab, with imaginary modes and those under 50 cm⁻¹ raised to that, which understates the entropy of what is loosely bound.", "°C": [200, 300, 400], "forward": {"rev-vdW-DF2_zero_point_change_to_the_top_eV": -0.07, "rev-vdW-DF2_prefactor_over_the_top_at_300_°C_per_s": "6.7e+12", "log10_rate_constant_per_s": {"rev-vdW-DF2": [9.6, 10.2, 10.6], "r²SCAN+rVV10": [9.7, 10.3, 10.7], "optB88-vdW": [8.9, 9.6, 10.1], "RPBE": [9.6, 10.2, 10.6], "range": [0.8, 0.7, 0.6], "range_without_RPBE": [0.8, 0.7, 0.6]}}, "backward": {"rev-vdW-DF2_zero_point_change_to_the_top_eV": -0.04, "rev-vdW-DF2_prefactor_over_the_top_at_300_°C_per_s": "8.5e+12", "log10_rate_constant_per_s": {"rev-vdW-DF2": [9.9, 10.4, 10.9], "r²SCAN+rVV10": [10.6, 11.1, 11.4], "optB88-vdW": [10.0, 10.6, 11.0], "RPBE": [11.4, 11.7, 11.9], "range": [1.5, 1.3, 1.0], "range_without_RPBE": [0.7, 0.7, 0.5]}}}, "in_rev-vdW-DF2": {"apart": {"SiH2Br*": "Si to 2 Hf; H to 1 Hf; Br to 1 Hf", "H*": "H to 2 Hf", "SiHBr*": "Si to 2 Hf and 1 Si; H to 1 Hf; Br to 1 Hf"}, "along_the_path": {"before": {"eV_against_the_top_on_the_structures_mesh": -0.18, "parting_Si1–H2_Å": 1.59, "bonded": "Si to 2 Hf and 1 Si; H to 1 Hf; Br to 1 Hf"}, "top": {"eV_against_the_top_on_the_structures_mesh": 0.0, "parting_Si1–H2_Å": 2.01, "bonded": "Si to 2 Hf and 1 Si; H to 1 Hf; Br to 1 Hf"}, "after": {"eV_against_the_top_on_the_structures_mesh": -0.31, "parting_Si1–H2_Å": 2.85, "bonded": "Si to 2 Hf and 1 Si; H to 2 Hf; Br to 1 Hf"}}, "at_the_top": {"bonds_to_the_slab_Å": {"Si1–Si(s)": [2.41], "Si1–Hf(s)": [2.56, 3.14], "H2–Hf(s)": [1.97], "Br4–Hf(s)": [2.77]}, "own_bonds_Å": {"Si1–H3": 1.5, "Si1–Br4": 2.44}, "bader_charge_e": -0.71, "bader_charges_e": {"Si1": 0.9, "H2": -0.38, "H3": -0.61, "Br4": -0.62}, "work_function_eV": {"clean": 4.4, "with_it": 4.34}, "d_band_centre_of_the_bonded_atoms_when_clean_eV": 1.42, "largest_move_of_a_slab_atom_Å": 0.19, "wavenumbers_cm-1": "765i 50 62 119 216 242 313 480 536 671 1346 2109", "structure_Å": "Si1 0.00 0.00 1.46; H2 -1.47 1.24 0.88; H3 0.63 0.37 2.77; Br4 -1.43 -1.74 2.39; Hf(s) -0.55 0.98 -0.84; Hf(s) -1.15 -2.32 -0.30; Si(s) 1.40 -1.32 0.01"}}, "run_times": ["a search for a fragment's poses with the learned potential PET-MAD (52 atoms): 119 s on 16 vCPUs (AMD EPYC).", "a search for a step's saddles with the learned potential PET-MAD (52 atoms): 630 s on 16 vCPUs (AMD EPYC).", "rev-vdW-DF2 search for a saddle and its ends in our DFT code, with the learned potential PET-MAD choosing the steps (52 atoms): 584 s on 16 vCPUs (Intel Xeon).", "rev-vdW-DF2 relaxation of a slab in our DFT code (48 atoms): 69 s on 16 vCPUs (Intel Xeon).", "rev-vdW-DF2 single point on a slab in our DFT code, with a search for lower electronic states, 3 runs (48 to 52 atoms): 25 to 328 s each on 16 vCPUs (Intel Xeon).", "r²SCAN+rVV10 single point on a slab in our DFT code, with a search for lower electronic states, 2 runs (48 to 52 atoms): 90 to 96 s each on 16 vCPUs (AMD EPYC).", "optB88-vdW single point on a slab in our DFT code, with a search for lower electronic states, 2 runs (48 to 52 atoms): 43 to 50 s each on 16 vCPUs (AMD EPYC).", "RPBE single point on a slab in our DFT code, with a search for lower electronic states, 2 runs (48 to 52 atoms): 24 to 102 s each on 16 vCPUs (AMD EPYC, Intel Xeon).", "searches for saddles and their ends with a learned potential, and not DFT (52 atoms): 15 s on one shared H100.", "rev-vdW-DF2 force constants of an adsorbate by finite differences in our DFT code (52 atoms): 778 s on 16 vCPUs (Intel Xeon)."]}